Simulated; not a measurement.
{"material": "amorphous Sn₀.₉Hf₀.₁O₁.₂₂N₀.₅₂ on GaN", "family": "amorphous insulators on GaN and silicon carbide", "design": {"channel": "GaN", "host": "Sn", "guest": "Hf", "share": 0.1, "nitrogen": 0.3}, "what": "one cell of amorphous Sn₀.₉Hf₀.₁O₁.₂₂N₀.₅₂", "formula": "Hf4Sn37N22O49", "method": "Quenched from the melt with the learned potential PET-MAD, which also gave the vibrations, and relaxed with its cell in r²SCAN (our DFT code). The gap with vibrations is from one snapshot, so its difference from the gap at rest is noisy. A gap is at Γ. It passes over one filled level for every 20 anions, and up to as many empty ones that are spread over fewer than ten atoms. The optical permittivity is from r²SCAN in VASP.", "check_against_measurements": {"summary": "Barriers for holes were compared with 18 photoemission values from three groups, mostly of simple oxides on GaN. A change of insulator within one group's values was 0.63 eV off, against 1.03 eV for predicting no change, but among the metal oxides alone it was hardly better than predicting no change. Barriers for electrons failed the same check (1.6 eV off, no better than no change), and oxynitrides, the interface's own dipole and the other properties are unchecked.", "properties": {"barrier for holes": {"bar": "missed, with an error in a change of 0.63 eV, where 0.5 was allowed and predicting no change gives 1.03", "least_change_taken_as_resolved": "0.65 eV"}}, "failed": {"barrier for electrons": "an error in a change of 1.63 eV, against a bar of 0.50 and 1.60 for predicting no change"}}, "caveats": ["The hybrid's gaps of these glasses can miss those of real films by about 2 eV either way. Silica's is 9.9 eV against a measured 8.9 (Afanas'ev and Stesmans, 2000), and MgO's barriers on GaN are 2.3 eV for holes and 0.1 for electrons, against a measured 1.2 and 2.8 (Supardan and colleagues, 2019)."], "caution": "Some of these results are doubtful; see the notes after them.", "quench_ps": 13.8, "partly_crystallised": false, "density_g_cm3": 6.342, "optical_permittivity_zz": 12.869, "gap_ev": {"r2scan": 2.424, "hse06": 3.168, "dielectric_dependent_pbe0": 2.63, "dielectric_dependent_pbe0_with_vibrations": 2.474}, "cations": {"Hf": {"anions_around": 6.0, "median_bond_angstrom": 2.132}, "Sn": {"anions_around": 5.297, "median_bond_angstrom": 2.09}}, "largest_force_left_ev_angstrom": 0.049, "structure_from_learned_potential": {"lattice_angstrom": [[11.77, 0.0, 0.0], [0.0, 11.77, 0.0], [0.0, 0.0, 11.77]], "sites_fractional": [["O", 0.7187, 0.15, 0.4585], ["O", 0.3507, 0.3013, 0.2445], ["O", 0.8033, 0.4182, 0.1647], ["N", 0.127, 0.9301, 0.5611], ["Sn", 0.9426, 0.7774, 0.8884], ["Sn", 0.1111, 0.8495, 0.1231], ["Sn", 0.5655, 0.3399, 0.7261], ["Sn", 0.6057, 0.0083, 0.1497], ["N", 0.6661, 0.7291, 0.7865], ["O", 0.3472, 0.603, 0.72], ["N", 0.2343, 0.9152, 0.035], ["Sn", 0.1382, 0.399, 0.8145], ["O", 0.4491, 0.9892, 0.0756], ["N", 0.4454, 0.5098, 0.3582], ["O", 0.6365, 0.6053, 0.098], ["Sn", 0.5777, 0.4983, 0.4897], ["Sn", 0.3713, 0.1277, 0.2239], ["O", 0.1419, 0.1374, 0.6746], ["N", 0.4785, 0.3942, 0.5838], ["Sn", 0.8267, 0.8432, 0.1406], ["O", 0.3821, 0.1816, 0.4639], ["Sn", 0.5412, 0.8049, 0.4925], ["O", 0.0714, 0.0594, 0.8747], ["Sn", 0.2993, 0.7114, 0.3085], ["O", 0.9429, 0.9229, 0.031], ["N", 0.7432, 0.2897, 0.7222], ["Sn", 0.018, 0.855, 0.4103], ["O", 0.1639, 0.2995, 0.944], ["O", 0.9851, 0.8449, 0.2341], ["O", 0.9953, 0.5079, 0.0949], ["O", 0.8001, 0.4754, 0.9063], ["O", 0.0811, 0.1005, 0.1074], ["O", 0.3848, 0.8326, 0.4194], ["Sn", 0.4949, 0.0027, 0.6824], ["O", 0.055, 0.73, 0.0095], ["N", 0.1484, 0.5593, 0.875], ["N", 0.3129, 0.0413, 0.8507], ["O", 0.1633, 0.5979, 0.6065], ["O", 0.2475, 0.3645, 0.6902], ["Sn", 0.9572, 0.3483, 0.1709], ["Sn", 0.9544, 0.0911, 0.9894], ["Sn", 0.2456, 0.3237, 0.0936], ["O", 0.127, 0.1894, 0.4641], ["Sn", 0.7756, 0.6858, 0.4004], ["O", 0.5446, 0.9799, 0.5056], ["N", 0.1268, 0.3201, 0.2237], ["O", 0.7198, 0.7948, 0.5324], ["O", 0.1788, 0.8194, 0.3646], ["Sn", 0.0905, 0.1521, 0.2919], ["O", 0.9292, 0.2661, 0.0121], ["Sn", 0.0486, 0.5802, 0.4781], ["Sn", 0.5599, 0.6146, 0.2526], ["Sn", 0.1976, 0.972, 0.7312], ["N", 0.9244, 0.2111, 0.2697], ["N", 0.8178, 0.7102, 0.9984], ["O", 0.9871, 0.4295, 0.507], ["O", 0.6824, 0.9864, 0.7073], ["Sn", 0.323, 0.498, 0.5859], ["Hf", 0.2695, 0.4357, 0.3198], ["O", 0.9046, 0.2073, 0.5826], ["Sn", 0.8183, 0.566, 0.0935], ["Sn", 0.3794, 0.8824, 0.9365], ["O", 0.6295, 0.1224, 0.0136], ["Sn", 0.0212, 0.0785, 0.5604], ["N", 0.7519, 0.9701, 0.2395], ["N", 0.679, 0.8898, 0.0357], ["O", 0.8358, 0.9015, 0.8367], ["Sn", 0.6313, 0.7341, 0.9715], ["O", 0.4296, 0.7086, 0.2025], ["N", 0.2371, 0.0459, 0.2986], ["N", 0.9378, 0.7123, 0.4679], ["Sn", 0.837, 0.3099, 0.8755], ["Sn", 0.8792, 0.3729, 0.6181], ["O", 0.9722, 0.3634, 0.7691], ["O", 0.4847, 0.2759, 0.8553], ["Hf", 0.2544, 0.2265, 0.5666], ["O", 0.8141, 0.692, 0.23], ["O", 0.5867, 0.5085, 0.7782], ["O", 0.1398, 0.5563, 0.3424], ["Sn", 0.4633, 0.1318, 0.9399], ["Sn", 0.7551, 0.1252, 0.6308], ["Sn", 0.1415, 0.5863, 0.0513], ["Hf", 0.6972, 0.0014, 0.8963], ["Sn", 0.4973, 0.6836, 0.7484], ["Sn", 0.7866, 0.839, 0.6833], ["N", 0.5267, 0.9904, 0.8528], ["N", 0.9779, 0.0233, 0.3954], ["N", 0.4624, 0.7289, 0.921], ["Sn", 0.1905, 0.6863, 0.7611], ["Sn", 0.7494, 0.5754, 0.7711], ["O", 0.1942, 0.7032, 0.169], ["N", 0.533, 0.1045, 0.2757], ["Sn", 0.2054, 0.0763, 0.9826], ["N", 0.69, 0.5369, 0.3678], ["N", 0.3521, 0.5734, 0.4109], ["O", 0.2502, 0.3791, 0.4778], ["O", 0.8847, 0.6911, 0.7415], ["Hf", 0.5404, 0.1343, 0.4453], ["O", 0.3332, 0.0274, 0.6112], ["O", 0.6167, 0.7579, 0.345], ["O", 0.2655, 0.4895, 0.1242], ["O", 0.8748, 0.9903, 0.6156], ["Sn", 0.8276, 0.0893, 0.3339], ["O", 0.5315, 0.6444, 0.5677], ["O", 0.8227, 0.1294, 0.8815], ["Sn", 0.2676, 0.9559, 0.451], ["O", 0.5685, 0.1642, 0.6339], ["O", 0.7705, 0.5063, 0.614], ["O", 0.2902, 0.8236, 0.7774], ["O", 0.4855, 0.8331, 0.654], ["O", 0.0734, 0.8151, 0.7816], ["N", 0.3334, 0.1791, 0.0566]]}, "structure_after_r2scan": {"lattice_angstrom": [[11.91, 0.079, -0.032], [0.079, 11.669, -0.005], [-0.032, -0.005, 11.677]], "sites_fractional": [["O", 0.7165, 0.1543, 0.4498], ["O", 0.3378, 0.2811, 0.2466], ["O", 0.806, 0.4235, 0.1722], ["N", 0.121, 0.9288, 0.5559], ["Sn", 0.9456, 0.7923, 0.8911], ["Sn", 0.1144, 0.8626, 0.1191], ["Sn", 0.5719, 0.3454, 0.7264], ["Sn", 0.5999, 0.0002, 0.1555], ["N", 0.668, 0.7332, 0.784], ["O", 0.3527, 0.5966, 0.7216], ["N", 0.2232, 0.9161, 0.0065], ["Sn", 0.1393, 0.3962, 0.816], ["O", 0.4408, 0.9619, 0.1006], ["N", 0.4486, 0.5011, 0.3532], ["O", 0.6417, 0.6082, 0.0958], ["Sn", 0.5759, 0.496, 0.4854], ["Sn", 0.3659, 0.0985, 0.2128], ["O", 0.1362, 0.131, 0.6781], ["N", 0.4812, 0.3931, 0.5837], ["Sn", 0.8303, 0.8439, 0.1415], ["O", 0.3796, 0.1818, 0.4721], ["Sn", 0.5459, 0.8089, 0.49], ["O", 0.0397, 0.0906, 0.8933], ["Sn", 0.3028, 0.7052, 0.3076], ["O", 0.9423, 0.931, 0.0384], ["N", 0.7486, 0.2905, 0.7232], ["Sn", 0.02, 0.8534, 0.4114], ["O", 0.1793, 0.2904, 0.9396], ["O", 0.9934, 0.8472, 0.2357], ["O", 0.996, 0.5168, 0.1047], ["O", 0.8042, 0.4807, 0.9107], ["O", 0.1012, 0.0876, 0.1167], ["O", 0.3902, 0.8283, 0.4146], ["Sn", 0.4934, 0.0072, 0.6812], ["O", 0.0533, 0.7352, 0.0127], ["N", 0.1515, 0.5576, 0.8799], ["N", 0.308, 0.0419, 0.836], ["O", 0.1652, 0.5918, 0.6072], ["O", 0.2496, 0.3582, 0.6935], ["Sn", 0.9573, 0.3536, 0.1725], ["Sn", 0.9465, 0.1103, 0.0346], ["Sn", 0.2398, 0.3114, 0.1005], ["O", 0.1265, 0.1833, 0.4626], ["Sn", 0.7769, 0.6824, 0.4018], ["O", 0.545, 0.986, 0.505], ["N", 0.1178, 0.3125, 0.2316], ["O", 0.7212, 0.7979, 0.5315], ["O", 0.1811, 0.7987, 0.3844], ["Sn", 0.0908, 0.1399, 0.2902], ["O", 0.9535, 0.2921, 0.0069], ["Sn", 0.0535, 0.5788, 0.4732], ["Sn", 0.5619, 0.6116, 0.25], ["Sn", 0.1996, 0.9585, 0.7213], ["N", 0.9145, 0.1795, 0.2109], ["N", 0.8213, 0.7169, 0.999], ["O", 0.985, 0.4293, 0.4963], ["O", 0.6799, 0.9932, 0.7122], ["Sn", 0.3254, 0.4919, 0.5866], ["Hf", 0.2709, 0.4283, 0.3204], ["O", 0.9013, 0.2101, 0.5717], ["Sn", 0.8212, 0.5703, 0.093], ["Sn", 0.3801, 0.8872, 0.9384], ["O", 0.6081, 0.1233, 0.0253], ["Sn", 0.0175, 0.0791, 0.5616], ["N", 0.7465, 0.9599, 0.2468], ["N", 0.6805, 0.8958, 0.0339], ["O", 0.8332, 0.9128, 0.8394], ["Sn", 0.6351, 0.7395, 0.969], ["O", 0.4296, 0.7016, 0.1992], ["N", 0.2344, 0.0275, 0.2985], ["N", 0.9389, 0.71, 0.4652], ["Sn", 0.8449, 0.3135, 0.8775], ["Sn", 0.8836, 0.376, 0.6148], ["O", 0.976, 0.3665, 0.7658], ["O", 0.4834, 0.2916, 0.8557], ["Hf", 0.2496, 0.2212, 0.5695], ["O", 0.8199, 0.6921, 0.2318], ["O", 0.5948, 0.5141, 0.7763], ["O", 0.1444, 0.5533, 0.3366], ["Sn", 0.4586, 0.1471, 0.935], ["Sn", 0.7519, 0.1294, 0.6249], ["Sn", 0.1401, 0.5903, 0.057], ["Hf", 0.6966, 0.0138, 0.901], ["Sn", 0.5002, 0.6831, 0.745], ["Sn", 0.784, 0.8442, 0.686], ["N", 0.5224, 0.0032, 0.8557], ["N", 0.9753, 0.0288, 0.3927], ["N", 0.4682, 0.7358, 0.9166], ["Sn", 0.1942, 0.681, 0.7627], ["Sn", 0.7571, 0.5818, 0.7734], ["O", 0.2014, 0.7124, 0.1654], ["N", 0.5239, 0.1005, 0.277], ["Sn", 0.1929, 0.0849, 0.9593], ["N", 0.6916, 0.5335, 0.3667], ["N", 0.3539, 0.5639, 0.4088], ["O", 0.2462, 0.3745, 0.4801], ["O", 0.8883, 0.7019, 0.7465], ["Hf", 0.5353, 0.1431, 0.4428], ["O", 0.3295, 0.0178, 0.6049], ["O", 0.6183, 0.7558, 0.342], ["O", 0.2567, 0.4801, 0.1288], ["O", 0.8698, 0.9927, 0.6129], ["Sn", 0.8236, 0.0875, 0.327], ["O", 0.5339, 0.6459, 0.5638], ["O", 0.808, 0.146, 0.9255], ["Sn", 0.2671, 0.9446, 0.4514], ["O", 0.5696, 0.1698, 0.634], ["O", 0.7824, 0.5143, 0.617], ["O", 0.2953, 0.8149, 0.7642], ["O", 0.4915, 0.8365, 0.6533], ["O", 0.0803, 0.8203, 0.7837], ["N", 0.3294, 0.1668, 0.051]]}, "notes_on_the_results": {"known_limit": "Against 12 measured cases on GaN and SiC, ten of this method's conduction edges were within about 0.8 eV, as often high as low. MgO's was about 3 eV too low, and that of an oxide of Al and Ti 1.5 eV too high. So a change in the barrier for electrons between insulators was no better than predicting none. "}, "run_times": ["r²SCAN and HSE06 on the channel's crystal in our DFT code (4 atoms): 11 s on 16 vCPUs (Intel Xeon).", "melt, quench and vibrations of the glass with PET-MAD, 6 runs (112 atoms): 2,591 to 2,926 s each on 4 vCPUs (AMD EPYC).", "r²SCAN relaxation of the glass in our DFT code, 6 runs (112 atoms): 140 to 654 s each on 16 vCPUs (AMD EPYC, Intel Xeon).", "levels of the glass in our DFT code, once with HSE06 and twice with dielectric-dependent PBE0, 5 runs (112 atoms): 381 to 610 s each on 16 vCPUs (AMD EPYC, Intel Xeon).", "melt and quench of the insulator on the channel with PET-MAD, 10 runs (291 atoms): 1,044 to 2,365 s each on 16 vCPUs (AMD EPYC).", "r²SCAN relaxation of the stack in our DFT code, 10 runs (381 atoms): 440 to 945 s each on 16 vCPUs (AMD EPYC, Intel Xeon)."]}